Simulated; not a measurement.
{"formula": "Sc2Te3", "space_group": "C2/c", "property": "orbital make-up of the electronic states", "method": {"name": "r²SCAN+rVV10, with Löwdin's projections of the states", "program": "our DFT code", "known_error": "In our tests on 61 crystals, our DFT code and VASP agreed within 0.05 eV on a centre and 1 point on a share nine times in ten, but another choice of orbitals often changes a share by 10 to 60% of itself, and typically moves a centre by 0.1 eV, or by 0.3 for an early metal's d and 0.7 for a metal's p."}, "notes": ["Our DFT code projects the states on free atoms' orbitals, made orthogonal by Löwdin's method, and our own script averages over energy, so counts and shares are approximate.", "A shell's centre is the mean energy of the middle 80% of its filled states, over all its element's atoms, and its marks are the means around their 10% and 90% points. Its count includes its share of the bonds, so a formally empty shell has one too.", "Energies are from the valence-band top, and states are counted down to −17 eV. A shell may have gaps between its marks, so its centre is a mean and needn't be a level. Weight in a distant band can pull a mark far out, and the centre too.", "The shares of the highest filled and the lowest empty state are means over any states that are degenerate with them. Those within 0.3 eV can differ, since a flatter band nearby can outweigh that state.", "The rest of the states lies in shells that aren't named, such as most elements' outer s, or in no orbital, as between the atoms. Most metals' empty p shells aren't projected on, so their neighbours' counts and shares take in part of that weight.", "The d shell of Sc is wide enough to take in part of the neighbours' states, so its weight in the filled states can be too high.", "These states are calculated without spin–orbit coupling, which would split Te 5p, and could mix or swap the make-up of the band edges.", "The remaining notes are on the crystal's structure and ground state.", "With spin–orbit coupling a gap in r²SCAN+rVV10 is usually too narrow, so it needn't be nearer the real one than the gap without."], "caution": "The crystal's structure or ground state is in some doubt; see the notes after the results.", "values": {"filled_shells": {"Sc 3d": {"electrons_per_atom": 1.7, "centre_eV": -2.65, "lower_mark_eV": null, "upper_mark_eV": -1.2}, "Te 5s": {"electrons_per_atom": 1.8, "centre_eV": -11.08, "lower_mark_eV": -11.6, "upper_mark_eV": -10.1}, "Te 5p": {"electrons_per_atom": 4.6, "centre_eV": -2.66, "lower_mark_eV": -4.3, "upper_mark_eV": -1.1}}, "shares_within_0.3_eV_of_the_valence_band_top_percent": {"Te 5p": 89, "Sc 3d": 10, "the rest": 2}, "shares_within_0.3_eV_of_the_conduction_band_bottom_percent": {"Sc 3d": 86, "Te 5p": 8, "the rest": 6}, "shares_of_the_highest_filled_state_percent": {"Te 5p": 98, "Sc 3d": 1, "the rest": 1}, "shares_of_the_lowest_empty_state_percent": {"Sc 3d": 92, "Te 5p": 2, "the rest": 6}}, "structure": {"cell": {"a": 7.188, "b": 12.359, "c": 7.095, "beta": 109.49}, "sites": [["Sc", "4e", 0, 0.25, 0.25], ["Sc", "4e", 0, 0.5861, 0.25], ["Te", "4c", 0.25, 0.25, 0], ["Te", "8f", 0.2468, 0.4162, 0.5005]], "relaxed_in": "r²SCAN+rVV10", "starting_structure": "a calculated one from the Alexandria database"}, "ground_state": {"method": "r²SCAN+rVV10", "program": "our DFT code", "energy_above_hull_meV_per_atom": 40, "magnetic_order": "none"}, "notes_on_the_results": {"notes": ["Part of Sc 3d lies far down, among the s bands, which pull its lower mark down to −7.2 eV, so that isn't given as a value.", "The remaining notes are on the crystal's structure and ground state.", "The crystal lies 40 meV per atom above another structure of this formula, a measured one (COD 9008008) in space group Fddd.", "In r²SCAN+rVV10, a gap as narrow as this crystal's is often half the real one, or less."]}, "run_times": {"this_property": ["Our DFT code, r²SCAN+rVV10 single point with density of states (10 atoms, 5×5×5 k-mesh, 900-point k-mesh for the density of states): 42 s on 16 vCPUs (AMD EPYC)."]}}